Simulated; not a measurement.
{"formula": "DyPdBi", "space_group": "F-43m", "property": "band gap under pressure", "method": {"name": "r²SCAN, from cells of slightly less and more volume with the shape and atoms relaxed, at 0 K", "program": "our DFT code", "known_error": "In our tests of r²SCAN on nine mostly stiff crystals without moments, the gap's dE/d ln V was on average 1.0 eV from the measured one and its dE/dP 7 meV per GPa, though a soft crystal's error per GPa can be many times that; none of those tests used our PAW files with 4f in the core."}, "notes": ["The remaining notes are on the crystal's structure and ground state.", "Dy is calculated as trivalent, with its 4f electrons held in the core, so their moment and levels are left out. Its PAW file is pslibrary's, regenerated with an added f projector that was set by agreement with VASP.", "Without spin–orbit coupling, the gap in r²SCAN of a compound of Pb, Bi or Po can be far wider than the real one, as it is in PbTe and Bi₂Te₃.", "The ground state's values with spin–orbit coupling are our DFT code's without it, plus the changes that VASP finds in r²SCAN, since our DFT code can't add it with our PAW files that hold 4f electrons in the core."], "caution": "Some of these results are doubtful; see the notes after them.", "values": {"gap_slope_with_pressure_meV_per_GPa": null, "gap_slope_with_log_volume_eV": null, "least_direct_gap_slope_with_log_volume_eV": null, "hydrostatic_bulk_modulus_GPa": 88.1}, "structure": {"cell": {"a": 6.668}, "sites": [["Dy", "4a", 0, 0, 0], ["Pd", "4c", 0.25, 0.25, 0.25], ["Bi", "4b", 0.5, 0.5, 0.5]], "relaxed_in": "r²SCAN", "starting_structure": "a calculated one from the Materials Project"}, "ground_state": {"method": "r²SCAN", "program": "our DFT code", "energy_above_hull_meV_per_atom": 0, "band_gap_eV": 0.09, "band_gap_with_spin_orbit_eV": 0.0, "magnetic_order_without_4f_moments": "none"}, "notes_on_the_results": {"notes": ["With 1% less and more volume (steps of 0.01 in ln V), and the shape and atoms relaxed, the pressure changes by +0.90 and −0.86 GPa, which is a bulk modulus of 88.1 GPa.", "The r²SCAN gap falls under 0.05 eV, which counts as none, when stretched, so no slope is given. From the squeezed cell to the stretched one, the conduction bands begin 0.162, 0.094 and 0.027 eV above the top of the valence bands.", "Spin–orbit coupling closes the gap in r²SCAN, so these values, which leave it out, may be far off."]}, "run_times": {"this_property": ["Our DFT code, r²SCAN relaxation in a fixed cell, 3 runs (3 atoms, 14×14×14 k-mesh, 1 step): 13 to 14 s each on 4 vCPUs (AMD EPYC), summing to 41 s.", "Our DFT code, r²SCAN single point with band energies, 2 runs (3 atoms): 7 s (7×7×7 k-mesh, bands at 72 k-points) and 9 s (9×9×9 k-mesh, bands at 108 k-points) on 4 vCPUs (AMD EPYC).", "Together these used 3.8 vCPU-minutes."]}}